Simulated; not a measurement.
{"formula": "ZnInGaSe2S2", "space_group": "P1", "property": "elastic stiffness", "method": {"name": "r²SCAN, from the stresses under strains of about 1% with the atoms relaxed, at 0 K", "program": "dft", "known_error": "In our tests of r²SCAN on semiconductors and insulators without moments, the bulk modulus was typically 6% from the measured one (167 crystals), and the shear modulus 4%, mostly too high (57)."}, "notes": ["The constants are the independent ones, in Voigt's notation, with x along a and y in the plane of a and b.", "The first three moduli are a polycrystal's, as Hill's means of Reuss's and Voigt's bounds, and they give the sound speeds and the Debye temperature. The hydrostatic bulk modulus is a single crystal's, in the limit of zero pressure. The minimum conductivity is Cahill's estimate of what vibrations alone would carry in the same solid fully disordered, at high temperature, and isn't the crystal's.", "An elastically stable crystal can still have unstable vibrations.", "The remaining notes are on the crystal's structure and ground state.", "The gap in r²SCAN is typically 20 to 30% too narrow, by our tests."], "values": {"bulk_modulus_GPa": 41.6, "shear_modulus_GPa": 23.3, "young_modulus_GPa": 58.8, "poisson_ratio": 0.26, "elastically_stable": true, "elastic_constants_GPa": {"C11": 58.3, "C12": 28.2, "C13": 34.8, "C22": 59.9, "C23": 35.0, "C33": 63.1, "C44": 35.2, "C55": 34.5, "C66": 30.5, "C14": -0.2, "C15": 0.3, "C16": 0.7, "C24": -5.8, "C25": -0.2, "C26": -0.5, "C34": -4.9, "C35": 0.1, "C36": 0.0, "C45": 0.1, "C46": 0.0, "C56": 0.1}, "density_g_per_cm3": 4.58, "hydrostatic_bulk_modulus_GPa": 41.2, "bulk_modulus_bounds_GPa": [41.2, 41.9], "shear_modulus_bounds_GPa": [20.9, 25.6], "universal_anisotropy_index": 1.1, "bulk_over_shear_modulus": 1.79, "young_moduli_along_x_y_z_GPa": [36.8, 38.1, 35.0], "linear_compressibilities_along_x_y_z_per_TPa": [9.24, 9.15, 5.86], "longitudinal_sound_speed_km_per_s": 3.98, "transverse_sound_speed_km_per_s": 2.25, "mean_sound_speed_km_per_s": 2.51, "debye_temperature_K": 257, "minimum_lattice_thermal_conductivity_W_per_m_K": 0.56}, "structure": {"cell": {"a": 5.618, "b": 5.656, "c": 6.658, "alpha": 114.23, "beta": 114.97, "gamma": 89.98}, "sites": [["Zn", "1a", 0, 0, 0], ["In", "1a", 0.5018, 0.4853, 0.0034], ["Ga", "1a", 0.7405, 0.2395, 0.5017], ["Se", "1a", 0.105, 0.6187, 0.7214], ["Se", "1a", 0.908, 0.8835, 0.2814], ["S", "1a", 0.3744, 0.3546, 0.2646], ["S", "1a", 0.631, 0.1053, 0.7386]], "relaxed_in": "r²SCAN", "starting_structure": "a calculated one from the Open Quantum Materials Database"}, "ground_state": {"method": "r²SCAN", "program": "dft", "energy_above_hull_meV_per_atom": 18, "magnetic_order": "none"}, "run_times": {"this_property": ["r²SCAN relaxation in a fixed cell for the elastic constants, 13 runs (7 atoms, 120 k-points): from 12 s (3 steps) to 22 s (5 steps) on 16 vCPUs (AMD EPYC), summing to 3.8 min."]}}